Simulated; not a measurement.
{"formula": "Cd4Te3Se", "space_group": "Pmm2", "property": "point defect", "of": {"defect": "Se on Te's site", "site": ["Te", "2g", 0, 0.2581, 0.7595]}, "method": {"name": "HSE06 supercell at one k-point, with the atoms held where r²SCAN+rVV10 left them after a search in PBEsol, and corrected for its size", "program": "VASP 6.6.1, with our DFT code for the band gap and the permittivities, and pydefect 0.10.1 for the correction", "known_error": "This sort of defect wasn't checked systematically, but donors' levels deeper than 0.1 eV were 0.3 eV from measured ones on average, and anion vacancies' 0.5 eV."}, "notes": ["Charges from +2 to −2 were calculated, in a supercell of 48 atoms whose images lie 11.1 Å apart. There, at one mean-value k-point, away from Γ, VASP relaxed 16 defect structures with PBEsol, and then, with r²SCAN+rVV10, the best at each charge that the defect held. A relaxation stops, often at its first step in the second functional, once it is predicted to gain under 4 meV more in the first or 8 meV in the second, and that gain is counted. One that runs out of steps may have up to 50 meV left. The size correction (after Kumagai and Oba) uses a static permittivity of 10.4 to 10.5 by axis. Of two sites it is on the one that is lowest at a charge of 0, by 0.03 eV in PBEsol. Its other charges were started only there, and on another site its levels may differ.", "An electron that might trap itself beside it wasn't sought. Only the nearest neighbours are listed, so longer bonds may be left out.", "The remaining notes are on the crystal's structure and ground state.", "Without spin–orbit coupling, a narrow gap in r²SCAN+rVV10 of a compound of Sb, Te, Hg or Tl can be too wide as well as too narrow.", "With spin–orbit coupling a gap in r²SCAN+rVV10 is usually too narrow, so it needn't be nearer the real one than the gap without."], "values": {"host_band_gap_eV": 1.39, "stable_charges": [0], "transition_levels": []}, "structure": {"cell": {"a": 4.538, "b": 9.084, "c": 6.394}, "sites": [["Cd", "1a", 0, 0, 0], ["Cd", "1b", 0, 0.5, 0.0353], ["Cd", "2h", 0.5, 0.2618, 0.5], ["Te", "1c", 0.5, 0, 0.2603], ["Te", "2g", 0, 0.2581, 0.7595], ["Se", "1d", 0.5, 0.5, 0.2581]], "relaxed_in": "r²SCAN+rVV10", "starting_structure": "a calculated one from the Materials Project"}, "ground_state": {"method": "r²SCAN+rVV10", "program": "our DFT code", "energy_above_hull_meV_per_atom": 8, "magnetic_order": "none"}, "notes_on_the_results": {"notes": ["VASP then ran HSE06 on one of the defect's structures and on the perfect cell, with the atoms held. Those are the states that were stable in r²SCAN or might become so, and the hybrid hasn't tested any other charge. The valence-band top is the perfect cell's highest level, moved by r²SCAN's step from its k-point to the true top, and the gap of 1.4 eV is HSE06's by our DFT code. These values leave out spin–orbit coupling, which narrows the ground state's gap by 0.21 eV.", "The defect is neutral at every Fermi level, with no level found in the gap. No positive state was found to be stable in the gap. No negative state was found to be stable in the gap.", "Counting from the valence-band top, the study from r²SCAN+rVV10's energies, in the same gap, has no level in the gap.", "At a charge of 0, it has 4 Cd at 2.68 Å, where Te had 4 Cd at 2.81 Å."]}, "run_times": {"this_property": ["Our DFT code, r²SCAN single point, 2 runs (8 atoms): 12 s (36 k-points) and 19 s (140 k-points) on 4 vCPUs.", "Our DFT code, r²SCAN single point with band energies, 3 runs (8 atoms): from 8 s (36 k-points, bands at 4 k-points) to 22 s (36 k-points, bands at 78 k-points) on 4 vCPUs, summing to 50 s.", "Our DFT code, HSE06 single point with band energies (8 atoms, 72 k-points, bands at 1 k-point): 98 s on 16 vCPUs (AMD EPYC).", "Our DFT code, r²SCAN DFPT Γ-point phonons, permittivity and Born charges with their ground state (8 atoms, 96 k-points, 350-point k-mesh for the density and further k-points of its own for the field's response): 18 min on 4 vCPUs (Intel Xeon 6975P-C).", "pydefect, finite-size charge corrections, 13 runs: 2 s each on 4 vCPUs (AMD EPYC), summing to 26 s.", "Its runs, timed or not, include those on the perfect crystal, and the semilocal search for the defect's structures."]}}